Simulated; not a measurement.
{"subject": "3C-SiC with Mg on 3.12% of the C sites (1.5×10²¹ cm⁻³)", "series": ["Dopants on 3.12% of the C sites of 3C-SiC (1.5×10²¹ cm⁻³)", "Mg on C in 3C-SiC"], "host": {"name": "3C-SiC", "space_group": "F-43m", "conventional_vectors_ang": {"a": [4.357, 0.0, 0.0], "b": [0.0, 0.0, 4.357], "c": [0.0, -4.357, 0.0]}, "about": "Its lattice was relaxed beforehand in our DFT code, with r²SCAN.", "conduction_edge_at": "X", "valence_edge_at": "Γ"}, "cell": {"about": "One neutral dopant in a periodic cell with the undoped lattice, so the dopants form an ordered array, all of them substitutional, with no pairs, clusters or compensating defects. It doesn't show whether so much can be dissolved, or how much of it would be active in a real sample. In particular, one neutral dopant can't form a negative DX centre by taking another's electron.", "formula": "Si32C31Mg", "nearest_dopants_apart_ang": 8.7, "vectors_ang": [[8.713, 0.0, 0.0], [0.0, 8.713, 0.0], [0.0, 0.0, 8.713]]}, "structure": {"method": "r²SCAN in VASP 6.6.1 (our patched build), on a k-mesh of 3×3×3, through Γ, with our own optimiser. PBEsol first relaxed 6 starts with no symmetry in a cell of 64 atoms: the dopant on its site, with its neighbours moved out or in, with a bond broken in either of two ways, and shaken. r²SCAN then relaxed the lowest few there, each with the symmetry that it nearly had, and the best once more with no symmetry and a bond stretched. A form with less symmetry is taken only if it's lower by about 0.03 eV. In r²SCAN, a dopant whose valence differs from the replaced atom's began with a moment, and unless one is given lost it, or was lower without it. A hybrid's own relaxation, which wasn't run, might trap a carrier that this leaves free.", "site": "C site, beside 4 Si", "point_group": "3m", "keeps_the_site's_symmetry": false, "dopant's_move_ang": 1.38, "bonds_ang": ["C 2.100", "C 2.100", "C 2.100", "Si 2.267", "Si 2.267", "Si 2.267", "Si 2.558", "Si 2.558", "Si 2.558", "Si 2.776"], "the_replaced_atom's_bonds_ang": ["Si 1.887", "Si 1.887", "Si 1.887", "Si 1.887"], "atoms_near_the_dopant_ang": ["Mg 0.000 0.000 0.000", "C 0.833 1.363 -1.363", "C -1.363 -0.833 -1.363", "C -1.363 1.363 0.833", "Si -0.266 0.266 2.236", "Si -0.266 -2.236 -0.266", "Si 2.236 0.266 -0.266", "Si -0.279 0.279 -2.527", "Si -0.279 2.527 -0.279", "Si -2.528 0.279 -0.279", "Si 1.603 -1.603 1.603", "C 0.826 1.467 3.080", "C 0.826 -3.080 -1.467", "C 3.080 -0.826 -1.467", "C 3.080 1.467 0.826", "C -1.467 -0.826 3.080", "C -1.467 -3.080 0.826", "Si 1.896 2.485 1.896", "Si 1.896 -1.896 -2.485", "Si -2.485 -1.896 1.896", "C 0.806 -0.806 -3.571", "C 0.806 3.571 0.806", "C -3.571 -0.806 0.806", "Si 1.906 2.476 -2.476", "Si -2.476 2.476 1.906", "Si -2.476 -1.906 -2.476", "C -3.549 1.382 -1.382", "C -1.382 1.382 -3.549", "C -1.382 3.549 -1.382", "C 0.755 -2.919 2.919", "C 2.919 -0.755 2.919", "C 2.919 -2.919 0.755"], "other_forms": [{"energy_over_it_eV": 0.11, "site": "C site, beside 4 Si", "point_group": "3m", "keeps_the_site's_symmetry": false, "dopant's_move_ang": 0.69, "bonds_ang": ["Si 2.240", "Si 2.412", "Si 2.412", "Si 2.412"], "moment_bohr_magnetons": 2.0}, {"energy_over_it_eV": 1.09, "site": "C site, beside 4 Si", "point_group": "-43m", "keeps_the_site's_symmetry": true, "dopant's_move_ang": 0.0, "bonds_ang": ["Si 2.297", "Si 2.297", "Si 2.297", "Si 2.297"], "moment_bohr_magnetons": 2.28}], "notes": ["Another site or form lies close, and the other methods might prefer it."]}, "lattice_strain": {"method": "r²SCAN in VASP 6.6.1 (our patched build): the doped cell's stress, less the undoped cell's and corrected for the plane waves' cutoff and the forces left on its atoms, over the host's stiffness. This is the strain that would free the cell, to first order, averaged over the dopant's orientations. It includes the free carriers' own effect. The bands below are at the undoped lattice, and the gap's further change is the undoped host's under this strain, in r²SCAN.", "known_error": "Against measured lattices, for 17 dopants in Si, Ge, diamond, GaAs, GaSb and two oxides, the median error in the strain over the dopants' density was 0.25 Å³, or 9%, with every sign right, which passed our check. In those oxides, Nb's in SrTiO₃ was 1% too large, and Sn's in In₂O₃ 37% too small. It has no layered host.", "mean_linear_strain_percent": 0.584, "linear_strain_over_the_dopants'_density_ang3": 3.86, "gap's_further_change_eV": 0.011}, "bands": {"method": "Each method is a self-consistent run in VASP 6.6.1 (our patched build) on the structure above, with a Gaussian smearing of 0.08 eV and no spin–orbit coupling. Our own script unfolds its orbitals by projecting them on the host's Bloch states. A doped cell's band edge is where most of the weight of the host's edge state has gone, so the dopant's own states may lie in the gap beyond it. Where the dopant splits degenerate states, an edge or valley is the mean of those that fold onto one k-point of the cell. Changes are from the same cell with no dopant, and an edge's own shift is against the mean potential at the cores of the host's atoms beyond the dopant's neighbours. A share on an atom is that of the weight within all the atoms' spheres. Carriers count as free where over half of their orbital (or 35%, if that gives a whole number of them) lies on the host's few states nearest the edge, or nearly all on its nearest dozen, and the edge itself holds some. Two filled orbitals that share one such state evenly count as one. The plane waves reach 430 eV, with the PAW files C_GW, Mg_GW and Si_GW. Levels are from the doped cell's valence edge, and their ranges are over the k-points that were run. The dopant's own are the states with over a quarter of their weight on it, within the energies that were looked at. For these levels, an edge that isn't well defined is taken as the undoped cell's, aligned by the potential at the cores, or, in a cell with no free carriers or partly filled band, as its lowest empty level, if that is higher.", "known_error": "Which of a dopant's carriers are bound, and its own levels, weren't checked against measurements, and one dopant in a cell can't be a mixture of charge states. Mo on 6.25% of In₂O₃'s In sites has no free electrons here in HSE06, though measured Mo-doped films have 2 to 5×10²⁰ cm⁻³. In our tests on F in ZnO and Al in Si, a cutoff of 620 eV with finer grids moved the meta-GGAs' change of gap, Fermi level and mass by at most 1%. For Al in 54 atoms of Si, a finer k-mesh moved HSE06's by 3%, 1% and under 1%. The array's shape matters. For 147 dopants in two shapes of cell, scaled to one concentration, r²SCAN's change of gap differed by a median of 0.012 eV (28% of it), and for one in ten by over 0.04 eV, or more than its own size.", "HSE06, a screened hybrid": {"k_mesh": "2×2×2, shifted off Γ", "spin": "It was run without spin.", "outcome": "It gives no free carriers.", "undoped_gap_eV": 2.223, "gap_change_eV": 0.195, "conduction_edge": {"shift_eV": 0.013, "weight_kept_percent": 88, "on_the_dopant_percent": 2.9, "split_between": [{"shift_eV": -0.594, "weight_percent": 9}, {"shift_eV": -0.02, "weight_percent": 56}, {"shift_eV": 0.072, "weight_percent": 31}]}, "valence_edge": {"shift_eV": -0.182, "weight_kept_percent": 79, "on_the_dopant_percent": 0.3, "split_between": [{"shift_eV": -0.182, "weight_percent": 79}, {"shift_eV": 1.629, "weight_percent": 10}]}, "gap_between_the_cell's_filled_and_empty_bands_at_the_k_points_run_eV": 0.575, "valence_band_at_the_level_that_one_hole_for_each_dopant_would_reach": {"slope_over_the_undoped_band's": 0.93, "at_each_pair_of_k_points": [0.96, 0.95, 0.92, 0.9], "with_only_the_seven_nearest_put_down_to_the_array": 0.9, "with_the_array's_own_slowing": 0.82, "weight_kept_percent": 72, "on_the_dopant_percent": 0.2, "on_the_replaced_atom_when_undoped_percent": 2.3}, "impurity_bands_in_the_gap": [{"range_at_its_few_k_points_eV": [1.31, 1.81], "on_the_dopant_percent": 4, "on_its_neighbours_percent": 42, "can_hold_electrons": 2}, {"range_at_its_few_k_points_eV": [1.6, 1.81], "on_the_dopant_percent": 4, "on_its_neighbours_percent": 40, "can_hold_electrons": 2}], "energies_looked_at_eV": [-1.1, 5.9], "notes": ["The cell's own gap is narrower than that between these edges, since other states lie between them.", "Its k-mesh is too coarse to give a wide band's mean level or filling, and may part one such band into several entries."]}, "r²SCAN, a meta-GGA": {"k_mesh": "6×6×6, shifted off Γ", "spin": "It was run without spin.", "outcome": "It gives no free carriers.", "undoped_gap_eV": 1.72, "conduction_edge": {"note": "It isn't well defined, since the dopant spreads its weight over levels that lie well apart.", "split_between": [{"shift_eV": -0.275, "weight_percent": 26}, {"shift_eV": 0.037, "weight_percent": 39}, {"shift_eV": 0.078, "weight_percent": 31}]}, "valence_edge": {"shift_eV": -0.18, "weight_kept_percent": 78, "on_the_dopant_percent": 0.3, "split_between": [{"shift_eV": -0.18, "weight_percent": 78}, {"shift_eV": 1.445, "weight_percent": 9}]}, "gap_between_the_cell's_filled_and_empty_bands_at_the_k_points_run_eV": 0.29, "valence_band_at_the_level_that_one_hole_for_each_dopant_would_reach": {"slope_over_the_undoped_band's": 0.93, "at_each_pair_of_k_points": [0.96, 0.96, 0.92, 0.9], "with_only_the_seven_nearest_put_down_to_the_array": 0.9, "with_the_array's_own_slowing": 0.82, "weight_kept_percent": 71, "on_the_dopant_percent": 0.2, "on_the_replaced_atom_when_undoped_percent": 2.3}, "impurity_bands_in_the_gap": [{"mean_eV": 1.44, "range_eV": [1.19, 1.65], "filled_percent": 100, "on_the_dopant_percent": 4, "on_its_neighbours_percent": 40, "can_hold_electrons": 4}], "energies_looked_at_eV": [-1.1, 5.4]}, "TASK, a meta-GGA made for band gaps": {"k_mesh": "6×6×6, shifted off Γ", "spin": "It was run without spin.", "outcome": "It gives no free carriers.", "undoped_gap_eV": 1.99, "gap_change_eV": 0.205, "conduction_edge": {"shift_eV": 0.016, "weight_kept_percent": 80, "on_the_dopant_percent": 3.0, "split_between": [{"shift_eV": -0.434, "weight_percent": 17}, {"shift_eV": -0.013, "weight_percent": 48}, {"shift_eV": 0.061, "weight_percent": 31}]}, "valence_edge": {"shift_eV": -0.189, "weight_kept_percent": 78, "on_the_dopant_percent": 0.3, "split_between": [{"shift_eV": -0.189, "weight_percent": 78}, {"shift_eV": 1.556, "weight_percent": 10}]}, "gap_between_the_cell's_filled_and_empty_bands_at_the_k_points_run_eV": 0.412, "valence_band_at_the_level_that_one_hole_for_each_dopant_would_reach": {"slope_over_the_undoped_band's": 0.93, "at_each_pair_of_k_points": [0.96, 0.96, 0.92, 0.9], "with_only_the_seven_nearest_put_down_to_the_array": 0.9, "with_the_array's_own_slowing": 0.82, "weight_kept_percent": 72, "on_the_dopant_percent": 0.2, "on_the_replaced_atom_when_undoped_percent": 2.3}, "impurity_bands_in_the_gap": [{"mean_eV": 1.53, "range_eV": [1.27, 1.75], "filled_percent": 100, "on_the_dopant_percent": 4, "on_its_neighbours_percent": 40, "can_hold_electrons": 4}], "energies_looked_at_eV": [-1.1, 5.7], "notes": ["The cell's own gap is narrower than that between these edges, since other states lie between them."]}, "LAK, a meta-GGA made for gaps and bonding": {"k_mesh": "6×6×6, shifted off Γ", "spin": "It was run without spin.", "outcome": "It gives no free carriers.", "undoped_gap_eV": 2.134, "gap_change_eV": 0.151, "conduction_edge": {"shift_eV": -0.021, "weight_kept_percent": 86, "on_the_dopant_percent": 3.1, "split_between": [{"shift_eV": -0.56, "weight_percent": 10}, {"shift_eV": -0.051, "weight_percent": 55}, {"shift_eV": 0.031, "weight_percent": 31}]}, "valence_edge": {"shift_eV": -0.172, "weight_kept_percent": 78, "on_the_dopant_percent": 0.3, "split_between": [{"shift_eV": -0.172, "weight_percent": 78}, {"shift_eV": 1.574, "weight_percent": 10}]}, "gap_between_the_cell's_filled_and_empty_bands_at_the_k_points_run_eV": 0.508, "valence_band_at_the_level_that_one_hole_for_each_dopant_would_reach": {"slope_over_the_undoped_band's": 0.92, "at_each_pair_of_k_points": [0.95, 0.95, 0.92, 0.9], "with_only_the_seven_nearest_put_down_to_the_array": 0.89, "with_the_array's_own_slowing": 0.82, "weight_kept_percent": 72, "on_the_dopant_percent": 0.2, "on_the_replaced_atom_when_undoped_percent": 2.3}, "impurity_bands_in_the_gap": [{"mean_eV": 1.53, "range_eV": [1.29, 1.75], "filled_percent": 100, "on_the_dopant_percent": 4, "on_its_neighbours_percent": 41, "can_hold_electrons": 4}], "energies_looked_at_eV": [-1.1, 5.8], "notes": ["The cell's own gap is narrower than that between these edges, since other states lie between them."]}, "agreement": "The methods agree on the number of free carriers. At the undoped lattice the gap widens in HSE06, TASK and LAK."}, "run_times": ["PBEsol relaxation of a doped cell in VASP, 6 runs (64 atoms): 176 to 616 s each on 8 vCPUs (AMD EPYC, Intel Xeon).", "r²SCAN relaxation of a doped cell in VASP, 4 runs (64 atoms): 552 to 1,411 s each on 16 vCPUs (AMD EPYC, Intel Xeon).", "r²SCAN relaxation of a doped cell in VASP (64 atoms): 1,148 s on 32 vCPUs (Intel Xeon).", "r²SCAN bands of the doped cell in VASP (64 atoms): 617 s on 32 vCPUs (Intel Xeon).", "r²SCAN stress of the doped cell in VASP (64 atoms): 890 s on 16 vCPUs (AMD EPYC).", "r²SCAN stress of the undoped cell in VASP (64 atoms): 583 s on 8 vCPUs (AMD EPYC).", "r²SCAN bands of the undoped cell in VASP (64 atoms): 522 s on 16 vCPUs (AMD EPYC).", "TASK bands of the doped cell in VASP (64 atoms): 389 s on 32 vCPUs (Intel Xeon).", "TASK bands of the undoped cell in VASP (64 atoms): 516 s on 16 vCPUs (AMD EPYC).", "LAK bands of the doped cell in VASP (64 atoms): 591 s on 32 vCPUs (AMD EPYC).", "LAK bands of the undoped cell in VASP (64 atoms): 555 s on 16 vCPUs (AMD EPYC).", "HSE06 bands of the doped cell in VASP (64 atoms): 1,059 s on 32 vCPUs (AMD EPYC).", "HSE06 bands of the undoped cell in VASP (64 atoms): 884 s on 32 vCPUs (AMD EPYC)."]}